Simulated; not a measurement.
{"formula": "Ti2BiN", "space_group": "P6_3/mmc", "property": "relaxed structure and formation energy", "method": {"name": "r²SCAN", "program": "dft", "known_error": "On compounds other than oxides and halides in our tests, it missed measured formation enthalpies by 0.06 eV per atom and volumes by 1.6% on average. Its competing phases and elements may have used any of our builds. Put on one zero, their energies agreed within 0.13 meV per atom in nine of ten, but about one magnetic run in fifty ended in another state."}, "notes": ["A learned potential took the relaxation's first steps, and DFT finished it. No distortion of lower symmetry was looked for, except any that an order of spins or orbitals brings, so the crystal may be unstable against one.", "The values with spin–orbit coupling rest on a further run, with no atom moved. All the others leave it out. In our tests on four compounds of Pb, formation energies lay 0.12 eV per atom below measured enthalpies on average without the coupling, and 0.03 below with it.", "The hull is built from a list of measured and predicted phases of these elements, in the same method. Most of those were relaxed by a learned potential and then loosely by DFT, which in a few left the potential's cell as it was.", "In our tests the cohesive energies of 22 transition metals missed by 0.4 eV per atom on average, and a compound carries its elements' errors in proportion.", "Without spin–orbit coupling, which lowers free atoms of Tl, Pb, Bi and Po, the cohesive energy is too high.", "The states at the Fermi level are averaged over about 0.1 eV.", "The formation energy is relative to ω-Ti (lower in r²SCAN than its usual form), rhombohedral Bi and N₂ molecules.", "Our list of phases has no other structure of this formula, so none was compared."], "structure": {"cell": {"a": 3.3, "c": 13.049}, "sites": [["Ti", "4f", "1/3", "2/3", 0.5734], ["Bi", "2c", "1/3", "2/3", 0.25], ["N", "2a", 0, 0, 0]], "relaxed_in": "r²SCAN", "before_relaxation": {"source": "a calculated one from the Open Quantum Materials Database", "space_group": "P6_3/mmc", "cell": {"a": 3.3, "c": 13.147}, "sites": [["Ti", "4f", "1/3", "2/3", 0.573], ["Bi", "2c", "1/3", "2/3", 0.25], ["N", "2a", 0, 0, 0]]}}, "values": {"formation_energy_eV_per_atom": -0.98, "energy_above_hull_meV_per_atom": 137, "cohesive_energy_eV_per_atom": 5.09, "band_gap_eV": 0.0, "states_at_fermi_level_per_eV_per_atom": 0.45, "unenhanced_sommerfeld_coefficient_mJ_per_K2_per_mol_of_atoms": 1.05, "density_g_per_cm3": 8.6, "volume_Å3_per_atom": 15.38, "magnetic_order": "none", "formation_energy_with_spin_orbit_eV_per_atom": -0.959, "band_gap_with_spin_orbit_eV": 0.0, "states_at_fermi_level_with_spin_orbit_per_eV_per_atom": 0.46, "dimensions_of_bonding": 3, "is_polar": false, "nearest_neighbours_Å": {"Ti–N": 2.13, "Ti–Bi": 2.99}, "neighbours": {"Ti": "3 N at 2.13 Å, 9 Ti (3 at 2.70 and 6 at 3.30 Å) and 3 Bi at 2.99 Å", "Bi": "6 Ti at 2.99 Å and 6 Bi at 3.30 Å", "N": "6 Ti at 2.13 Å [NTi₆ octahedron, angles 79 to 101°]"}, "lowest_mixture_of_other_formulas": [{"formula": "Ti6N5", "space_group": "C2/m", "share_of_atoms": 0.55, "formation_energy_eV_per_atom": -1.854, "structure_is_from": "Alexandria"}, {"formula": "Ti8Bi9", "space_group": "P4/nmm", "share_of_atoms": 0.364, "formation_energy_eV_per_atom": -0.227, "structure_is_from": "the Materials Project"}, {"formula": "TiBi2", "space_group": "I4/mcm", "share_of_atoms": 0.086, "formation_energy_eV_per_atom": -0.164, "structure_is_by_analogy": true}], "energy_above_that_mixture_meV_per_atom": 137}, "notes_on_the_results": {"notes": ["Through its 3 N, Ti shares edges with 3 Ti, and corners with 9 Ti (Ti–N–Ti 101 to 180°). That count leaves out Bi.", "No lower state came from starting with parallel spins."]}, "run_times": {"relaxation_and_ground_state": ["The learned potential PET-MAD, first guess at the structure, which DFT may not use (8 atoms): 14 s on 4 vCPUs (AMD EPYC).", "r²SCAN single point, 5 runs (8 atoms): from 5 s (363 k-points, light settings) to 19 s (900 k-points) on 4 vCPUs, summing to 54 s.", "r²SCAN relaxation (8 atoms, 363 k-points, 6 steps): 12 s on 4 vCPUs (Intel Xeon).", "r²SCAN relaxation (8 atoms, 900 k-points, 6 steps): 13 s on 16 vCPUs (Intel Xeon).", "r²SCAN single point with band energies (8 atoms, 432 k-points, bands at 150 k-points): 16 s on 4 vCPUs (Intel Xeon).", "r²SCAN single point with density of states (8 atoms, 243 k-points, 1,944-point k-mesh for the density of states): 10 s on 4 vCPUs (AMD EPYC).", "r²SCAN+SOC single point with density of states (8 atoms, 243 k-points, 1,944-point k-mesh for the density of states): 14 s on 16 vCPUs (AMD EPYC).", "Together these used 14 vCPU-minutes."]}}